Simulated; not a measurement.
{"formula": "IrP3O9", "space_group": "P-1", "property": "Seebeck coefficient against doping and temperature", "of": {"carriers": "holes"}, "method": {"name": "Boltzmann equation at a constant relaxation time, on HSE06's bands with spin–orbit coupling, as our own script fitted them to its levels and r²SCAN's", "program": "The DFT code and BoltzTraP2 26.3.1", "known_error": "In our only tests with gaps over 1 eV in r²SCAN, on three oxides and TiCoSb, whose gaps reach 2.2 eV, it fell short of all 14 measured coefficients, typically by a third. Our checks add no k-points between the lines that a note describes, so a value can occasionally be off by several times what they show, above all where many bands cross near an edge, as in a supercell."}, "notes": ["Each mass is that of one parabolic band with as many holes and the same conductivity or Seebeck coefficient.", "The values without an axis are for grains of all orientations side by side. In so low a symmetry the axes are the conductivity's principal ones, which are found anew at each doping and temperature.", "While one sign of carrier conducts, the coefficient depends on how the relaxation time changes with energy, and not on its length. The second set of values has scattering in proportion to the density of states, which in doped crystals missed measurements by more, nearly always falling short, and sometimes had the wrong sign.", "The highest power factor is sought among the dopings of 10¹⁷ to 10²¹ per cm³ that give the coefficient the carriers' own sign, and leave the Fermi level within 0.5 eV of the gap.", "Doping only moves the Fermi level in the static crystal's bands, which is crude at 10²¹ per cm³. Phonon drag and polarons are left out, and whether the crystal can be so doped or so heated isn't calculated.", "The remaining notes are on the crystal's structure and ground state.", "In our tests on compounds of Rh, Ir, Pd, Pt or Au with oxygen or a halogen, the gap in r²SCAN was typically 30 to 50% narrower than HSE06's, which may itself be too wide.", "With spin–orbit coupling a gap in r²SCAN is usually too narrow, so it needn't be nearer the real one than the gap without."], "caution": "Some of these results are doubtful; see the notes after them.", "structure": {"cell": {"a": 5.012, "b": 7.053, "c": 10.382, "alpha": 98.48, "beta": 92.13, "gamma": 92.15}, "sites": [["Ir", "1a", 0, 0, 0], ["Ir", "1g", 0, 0.5, 0.5], ["P", "2i", 0.2363, 0.3076, 0.2303], ["P", "2i", 0.4767, 0.0478, 0.8202], ["P", "2i", 0.4997, 0.3349, 0.6411], ["O", "2i", 0.0858, 0.2925, 0.3505], ["O", "2i", 0.0904, 0.2688, 0.1003], ["O", "2i", 0.1873, 0.0789, 0.8429], ["O", "2i", 0.2042, 0.3538, 0.6254], ["O", "2i", 0.3297, 0.8779, 0.0689], ["O", "2i", 0.3385, 0.6613, 0.4769], ["O", "2i", 0.3807, 0.5133, 0.2387], ["O", "2i", 0.452, 0.8608, 0.3062], ["O", "2i", 0.485, 0.1721, 0.2305]], "relaxed_in": "r²SCAN", "starting_structure": "a calculated one from the Materials Project"}, "values": {"net_doping_per_cm3": [1e+18, 1e+19, 1e+20, 1e+21], "seebeck_coefficient_microvolt_per_K": {"300 K": [741, 542, 344, 143], "600 K": [775, 576, 377, 174], "900 K": [787, 589, 390, 186]}, "seebeck_coefficient_with_scattering_by_density_of_states_microvolt_per_K": {"300 K": [711, 513, 316, 129], "600 K": [767, 568, 370, 169], "900 K": [784, 586, 387, 184]}, "seebeck_coefficient_by_axis_microvolt_per_K": {"best conducting": {"300 K": [746, 548, 349, 148], "600 K": [776, 578, 379, 175], "900 K": [787, 589, 390, 185]}, "second": {"300 K": [728, 530, 332, 135], "600 K": [778, 579, 381, 180], "900 K": [796, 597, 398, 196]}, "third": {"300 K": [694, 496, 296, 93], "600 K": [745, 547, 348, 147], "900 K": [769, 571, 372, 170]}}, "conductivity_over_relaxation_time_1e18_per_ohm_m_s": {"300 K": [0.0032, 0.032, 0.32, 2.8], "600 K": [0.002, 0.02, 0.19, 1.7], "900 K": [0.0014, 0.014, 0.14, 1.2]}, "conductivity_over_relaxation_time_by_axis_1e18_per_ohm_m_s": {"best conducting": {"300 K": [0.008, 0.08, 0.79, 7.1], "600 K": [0.005, 0.05, 0.5, 4.5], "900 K": [0.0035, 0.035, 0.35, 3.2]}, "second": {"300 K": [0.00089, 0.0089, 0.087, 0.72], "600 K": [0.00052, 0.0052, 0.052, 0.46], "900 K": [0.00038, 0.0038, 0.037, 0.34]}, "third": {"300 K": [0.00072, 0.0072, 0.069, 0.47], "600 K": [0.00032, 0.0032, 0.031, 0.25], "900 K": [0.0002, 0.002, 0.02, 0.17]}}, "fermi_level_below_the_valence_band_top_eV": {"300 K": [-0.17, -0.11, -0.05, 0.02], "600 K": [-0.39, -0.27, -0.15, -0.03], "900 K": [-0.62, -0.45, -0.27, -0.08]}, "conductivity_mass_in_electron_masses": {"300 K": [8.8, 8.8, 8.9, 10], "600 K": [14, 14, 15, 16], "900 K": [21, 21, 21, 23]}, "seebeck_mass_in_electron_masses": {"300 K": [6.8, 6.8, 6.7, 5.7], "600 K": [4.4, 4.4, 4.4, 3.8], "900 K": [3.2, 3.2, 3.2, 2.8]}, "highest_power_factor_over_relaxation_time_1e10_W_per_m_K2_s": {"300 K": 6.3, "600 K": 5.3, "900 K": 4.3}, "doping_at_that_power_factor_per_cm3": {"300 K": 6e+20, "600 K": 8e+20, "900 K": 8e+20}, "seebeck_coefficient_at_that_power_factor_microvolt_per_K": {"300 K": 191, "600 K": 198, "900 K": 203}, "gap_of_these_bands_eV": 4.1}, "ground_state": {"method": "r²SCAN", "program": "dft", "energy_above_hull_meV_per_atom": 0, "magnetic_order": "none"}, "notes_on_the_results": {"notes": ["The holes are so heavy that they may hop rather than move in bands, which the calculation assumes.", "The bands are r²SCAN's, corrected by a fit to HSE06's own levels at 38 k-points. Near the edges the fit misses a point that is left out of it by about 2 meV, on average.", "The bands have a gap of 4.10 eV, against a gap of 2.62 eV in r²SCAN with spin–orbit coupling.", "Within 0.3 eV of their top, the valence bands have maxima at the zone-boundary point k = (0.5, −0.5, 0.5) (one valley) and at the zone-boundary point k = (0.5, −0.5, 0) (one valley, 0.12 eV lower). Here k is in the reciprocal axes of the conventional cell. Valleys with a barrier of under 15 meV between them count as one. Where two bands cross, the interpolation can make the crossing look like a valley.", "The sums count the calculated bands' states within 1.2 eV of the band edges, with BoltzTraP2's limit on the Fermi function's argument (fd._FD_XMAX) set to 60. For the second set, our script finds the mean squared velocity at each energy in bins of 0.005 meV, on up to eight randomly shifted k-meshes.", "BoltzTraP2 interpolated the bands from 477 k-points that symmetry leaves distinct, and misses further points near the edges by about 1 meV. The crystal's lattice planes lie up to 10.3 Å apart, so each k-point near a band edge was put on a line of 12 across the zone, at right angles to those planes. As a check, the sums were repeated with lines of half as many, and with a Fourier series that is smoother from one line to the next, each time with other random shifts. That changes the given tables of Seebeck coefficients and conductivities by 3% or less, with a coefficient's size taken as at least 86 μV/K and at most 500."]}, "run_times": {"this_property": ["r²SCAN+SOC single point with band energies, 9 runs (26 atoms, 30 k-points): from 28 s (bands at 8 k-points) to 13 min (bands at 88 k-points) on 16 vCPUs, summing to 37 min.", "Gaussian-process model of a hybrid's correction to the bands, 3 runs: 1 to 2 s each on 4 vCPUs (Intel Xeon), summing to 4 s.", "HSE06+SOC single point with band energies, 3 runs (26 atoms, 12 k-points, light settings): from 1.8 min (bands at 9 k-points) to 2.8 min (bands at 12 k-points) on 32 vCPUs (AMD EPYC), summing to 6.5 min.", "BoltzTraP2, band interpolation and Boltzmann transport, 3 runs (26 atoms, 11 bands): from 15 s (240 irreducible k-points) to 20 s (477 irreducible k-points) on 4 vCPUs (AMD EPYC), summing to 55 s.", "BoltzTraP2, band interpolation and search for valleys (26 atoms, 11 bands, 130 irreducible k-points): 3 s on 4 vCPUs (AMD EPYC).", "Together these used 13 vCPU-hours."]}}